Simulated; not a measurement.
{"formula": "La3Pt4Ga7", "space_group": "C2/m", "property": "orbital make-up of the electronic states", "method": {"name": "r²SCAN, with Löwdin's projections of the states", "program": "our DFT code", "known_error": "In our tests on 61 crystals, our DFT code and VASP agreed within 0.05 eV on a centre and 1 point on a share nine times in ten, but another choice of orbitals often changes a share by 10 to 60% of itself, and typically moves a centre by 0.1 eV, or by 0.3 for an early metal's d and 0.7 for a metal's p."}, "notes": ["Our DFT code projects the states on free atoms' orbitals, made orthogonal by Löwdin's method, and our own script averages over energy, so counts and shares are approximate.", "A shell's centre is the mean energy of the middle 80% of its filled states, over all its element's atoms, and its marks are the means around their 10% and 90% points. Its count includes its share of the bonds, so a formally empty shell has one too.", "Energies are from the Fermi level, and states are counted down to −12 eV, or −17 for La 5d, Ga 4s and Ga 4p. A shell may have gaps between its marks, so its centre is a mean and needn't be a level. Weight in a distant band can pull a mark far out, and the centre too.", "Densities of states are of both spins, and are converged to about 5%, except beside narrow peaks and in dips. Those at the Fermi level are averaged over about 0.1 eV, so beside a steep edge they take in its tail.", "The rest of the states lies in shells that aren't named, such as most elements' outer s, or in no orbital, as between the atoms. Most metals' empty p shells aren't projected on, so their neighbours' counts and shares take in part of that weight.", "The d shell of La is wide enough to take in part of the neighbours' states, so its weight in the filled states and at the Fermi level can be too high.", "The f shell of La is empty in the free atom, so its count is mixed in from other states, and its weight in the filled states and at the Fermi level depends much on the projection.", "These states are calculated without spin–orbit coupling, which would split Pt 5d."], "structure": {"cell": {"a": 16.067, "b": 4.407, "c": 9.399, "beta": 124.03}, "sites": [["La", "2a", 0, 0, 0], ["La", "4i", 0.3102, 0, 0.3038], ["Pt", "4i", 0.1231, 0, 0.857], ["Pt", "4i", 0.3444, 0, 0.7135], ["Ga", "2c", 0, 0, 0.5], ["Ga", "4i", 0.1585, 0, 0.4297], ["Ga", "4i", 0.3237, 0, 0.9678], ["Ga", "4i", 0.4993, 0, 0.2865]], "relaxed_in": "r²SCAN", "starting_structure": "a calculated one from the Alexandria database"}, "values": {"filled_shells": {"La 5d": {"electrons_per_atom": 2.2, "centre_eV": -2.94, "lower_mark_eV": -7.2, "upper_mark_eV": -0.4}, "La 4f": {"electrons_per_atom": 0.2, "centre_eV": -2.09, "lower_mark_eV": -4.8, "upper_mark_eV": -0.3}, "Pt 5d": {"electrons_per_atom": 8.9, "centre_eV": -3.62, "lower_mark_eV": -5.1, "upper_mark_eV": -2.2}, "Ga 4s": {"electrons_per_atom": 1.1, "centre_eV": -6.42, "lower_mark_eV": -8.9, "upper_mark_eV": -1.8}, "Ga 4p": {"electrons_per_atom": 2.0, "centre_eV": -3.23, "lower_mark_eV": -7.5, "upper_mark_eV": -0.5}}, "states_at_the_fermi_level_per_eV_per_atom": 0.5, "mean_states_per_eV_per_atom_in_ranges_from_the_fermi_level": {"−1.5 to 0 eV": 0.49, "−0.3 to 0 eV": 0.47, "0 to 0.3 eV": 0.48, "0 to 1.5 eV": 0.44}, "shares_at_the_fermi_level_percent": {"Ga 4p": 42, "La 5d": 30, "Pt 5d": 12, "Ga 4s": 5, "La 4f": 4, "the rest": 7}, "states_at_the_fermi_level_per_eV_per_atom_of_its_element": {"La 5d": 0.7, "La 4f": 0.094, "Pt 5d": 0.21, "Ga 4s": 0.05, "Ga 4p": 0.42}}, "ground_state": {"method": "r²SCAN", "program": "our DFT code", "energy_above_hull_meV_per_atom": 62, "magnetic_order": "none"}, "notes_on_the_results": {"notes": ["Within 1.5 eV of the Fermi level the density of states, per eV and atom and averaged over about 0.1 eV, is highest (0.59) at −1.00 eV. Within 1.5 eV of the Fermi level it is lowest (0.33) at the lower end of that range."]}, "run_times": {"this_property": ["Our DFT code, r²SCAN single point with density of states (14 atoms, 9×9×9 k-mesh, 17×17×17 k-mesh for the density of states): 8.2 min on 16 vCPUs (Intel Xeon)."]}}